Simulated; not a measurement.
{"step": "Ti(CH3NCH2)(N(CH3)2)Cl2* → Ti(N(CH3)2)Cl2* + CH3NCH2*", "face": "Al₃Ti(110)", "about": "Part of a network of reactions for the thermal atomic layer deposition of Al3Ti on itself. The slab was cut from the crystal at rev-vdW-DF2's lattice (a = 3.833, c = 8.610 Å), and is 8.1 Å thick, with its lowest 57% of atoms held and Al outermost. In rev-vdW-DF2 it had the lowest surface energy of 23 endings of 9 low-index faces that aren't polar, each in its smallest cell, at chemical potentials midway between those of the film's equilibria with its two neighbouring solids. In rev-vdW-DF2's tests of this slab with Cl, CO and an adatom, a finer k-mesh than the energies' moved an energy of adsorption by up to 0.03 eV (1.9%), a wider cell (where the site was the same) by 0.007 eV (0.5%), and more held layers by 0.07 eV (4.5%), where the percentages are of those energies' mean size.", "method": "Plane-wave PAW DFT in our DFT code. rev-vdW-DF2 made the structures and vibrations, from starts that learned potentials proposed, and r²SCAN+rVV10, optB88-vdW and RPBE are single points on those structures. optB88-vdW is close kin to rev-vdW-DF2, so their agreement shows little, and RPBE has no dispersion, so it binds large fragments too weakly. A star marks what is adsorbed. Each fragment is alone in its cell on a clean face, where a film that grows is crowded and rough. Energies are electronic, with no zero-point energy unless they say so. The slab is Al66Ti18, with its lowest 48 atoms held, in a cell of 1.40 nm² by 25 Å, with a dipole correction. Its k-mesh is 2×2 shifted for structures and 3×3 shifted for energies, which are extrapolated from a Gaussian smearing of 0.2 eV. Each energy had a search for lower electronic states. rev-vdW-DF2's also tested for a magnet, and the other methods have spin only where it found one. Wavenumbers are with the slab held still, so by the reduced mass the stretch of a bond to one of its atoms is too low, by up to about half where that atom is much the lighter. Reactants and products are each at their lowest found, and apart, from runs that aren't among those timed here. Atoms count as bonded within 1.22 times the sum of their covalent radii plus 0.1 Å, and hollows of different stacking aren't told apart.", "search": "The learned potential PET-MAD began 18 scans and 40 guesses with the bonds half made, and refined the lowest, which it also tried at 24 other places. Another learned potential climbed from 32 copies of the lowest tops. DFT tried 2 of the lowest paths, and a lower one may exist. Moves between sites and conformers are taken to be faster than the step. One calculator jumped between all these structures, which is the likely cause of any warning on its trajectory's energy.", "known_errors": ["Against 15 barriers of small molecules on Ru, Rh, Ir and NiAl, derived from measurements (three are those of functionals that match molecular beams, one of them RPBE), the mean absolute error was 0.41 eV (46% of the mean size) in rev-vdW-DF2, 0.50 (55%) in r²SCAN+rVV10, 0.35 (39%) in optB88-vdW and 0.16 (18%) in RPBE. On average rev-vdW-DF2 put the 7 from the gas 0.56 eV (77%) too low, the 5 splittings on the surface 0.29 eV (31%) too low and the 3 recombinations 0.28 eV (22%) too high. In rev-vdW-DF2, 29 differences between them of over 0.2 eV (0.87 on average) were 58% off, and 86% had the right sign. So rev-vdW-DF2 missed our pass mark (0.2 eV and 25%, with differences under 50% off and 85% right in sign). RPBE met it. Trends between faces are barely tested. No measured case had a halogen, a precursor or a large ligand, or was on Mo or a silicide.", "In all 26 whole reactions that were checked against tabulated enthalpies (of metal halides, carbonyls and RuO₄), all four methods put the way from the gaseous precursor to the film too far uphill, by a mean 1.6 to 1.9 eV a molecule (47% to 57% of the mean size). Their spread doesn't show this error, and how it's shared among the steps is unknown.", "A random 162 steps were searched again on PET-MAD alone, about three times as hard and from another seed. In rev-vdW-DF2 its top was over 0.1 eV lower (about 14% of a typical barrier) in 24, and that much higher in 11. Only 10 of the lower ones were converged saddles that lead to the products, and those were at most 0.5 eV lower.", "As a test of the program alone, VASP made r²SCAN+rVV10 single points on the same structures for 1099 steps of smaller fragments without spin. Its barriers differed from our DFT code's by a mean 0.004 eV (0.6% of their mean size), and by at most 0.03."], "outcome": "The top is a saddle that was converged on DFT's forces, with a negative curvature along its mode. DFT relaxations from its two sides gave the structures before and after it. Those could stop at 0.05 eV/Å, so either may be a shelf and no true minimum.", "top_above_the_reactants_eV": {"rev-vdW-DF2": 0.41, "r²SCAN+rVV10": 0.48, "optB88-vdW": 0.39, "RPBE": 0.29, "range": "0.19 eV, 48% of their mean size (0.09 eV without RPBE)"}, "reaction_energy_eV": {"rev-vdW-DF2": 0.21, "r²SCAN+rVV10": 0.28, "optB88-vdW": 0.2, "RPBE": 0.1, "range": "0.18 eV, 91% of their mean size (0.08 eV without RPBE)", "signs": "agree"}, "rates": {"about": "By transition-state theory, at kT/h over the highest in free energy of the top and the two sides, with no tunnelling, diffusion or count of equivalent paths. Where two fragments meet, a constant is per site, and is to be multiplied by both coverages. The adsorbate's atoms vibrate harmonically on a rigid slab, with imaginary modes and those under 50 cm⁻¹ raised to that, which understates the entropy of what is loosely bound.", "°C": [200, 300, 400], "forward": {"rev-vdW-DF2_zero_point_change_to_the_top_eV": -0.04, "rev-vdW-DF2_prefactor_over_the_top_at_300_°C_per_s": "1.9e+13", "log10_rate_constant_per_s": {"rev-vdW-DF2": [9.3, 10.0, 10.5], "r²SCAN+rVV10": [8.6, 9.5, 10.1], "optB88-vdW": [9.6, 10.3, 10.7], "RPBE": [10.6, 11.1, 11.5], "range": [2.0, 1.6, 1.4], "range_without_RPBE": [1.0, 0.8, 0.6]}}, "backward": {"rev-vdW-DF2_zero_point_change_to_the_top_eV": 0.0, "rev-vdW-DF2_prefactor_over_the_top_at_300_°C_per_s": "1.6e+12", "log10_rate_constant_per_s": {"rev-vdW-DF2": [10.1, 10.4, 10.7], "r²SCAN+rVV10": [10.1, 10.5, 10.8], "optB88-vdW": [10.3, 10.6, 10.9], "RPBE": [10.2, 10.6, 10.8], "range": [0.2, 0.2, 0.2], "range_without_RPBE": [0.2, 0.2, 0.2]}}}, "in_rev-vdW-DF2": {"apart": {"Ti(CH3NCH2)(N(CH3)2)Cl2*": "Ti to 4 Al and 1 Ti; C to 1 Al; N to 1 Al (×2); Cl to 1 Al (×2)", "Ti(N(CH3)2)Cl2*": "Ti to 4 Al and 1 Ti; N to 1 Al; Cl to 1 Al", "CH3NCH2*": "C to 1 Al; N to 1 Al and 1 Ti"}, "along_the_path": {"before": {"eV_against_the_top_on_the_structures_mesh": -0.43, "parting_Ti1–N5_Å": 2.22, "bonded": "Ti to 4 Al and 1 Ti; C to 1 Al; N to 1 Al (×2); Cl to 1 Al (×2)"}, "top": {"eV_against_the_top_on_the_structures_mesh": 0.0, "parting_Ti1–N5_Å": 3.41, "bonded": "Ti to 4 Al and 1 Ti; C to 1 Al; N to 1 Al (×2); Cl to 1 Al (×2)"}, "after": {"eV_against_the_top_on_the_structures_mesh": -0.19, "parting_Ti1–N5_Å": 4.21, "bonded": "Ti to 4 Al and 1 Ti; C to 1 Al; N to 1 Al and 1 Ti; N to 1 Al; Cl to 1 Al"}}, "at_the_top": {"bonds_to_the_slab_Å": {"Ti1–Ti(s)": [2.75], "Ti1–Al(s)": [2.83, 2.96, 3.01, 3.04], "C2–Al(s)": [2.01], "N5–Al(s)": [1.84], "N14–Al(s)": [1.99], "Cl19–Al(s)": [2.85], "Cl20–Al(s)": [2.49]}, "own_bonds_Å": {"C2–N5": 1.47, "N5–C6": 1.45, "Ti1–N14": 2.13, "C10–N14": 1.48, "N14–C15": 1.48, "Ti1–Cl19": 2.28, "Ti1–Cl20": 2.37}, "bader_charge_e": -2.22, "bader_charges_e": {"Ti1": 1.26, "C2": -0.32, "N5": -1.36, "C6": 0.34, "C10": 0.3, "N14": -1.35, "C15": 0.29, "Cl19": -0.66, "Cl20": -0.74}, "work_function_eV": {"clean": 4.3, "with_it": 4.07}, "d_band_centre_of_the_bonded_atoms_when_clean_eV": 1.23, "largest_move_of_a_slab_atom_Å": 0.3, "wavenumbers_cm-1": "58i 59 69 81 94 110 125 144 153 169 177 184 201 206 241 246 259 288 295 303 312 378 409 416 488 570 601 885 919 1012 1068 1068 1081 1084 1096 1120 1140 1195 1199 1384 1385 1400 1412 1415 1417 1434 1435 1436 1449 2854 2866 2879 2893 2898 2904 2943 2959 2983 3002 3008", "structure_Å": "Ti1 0.00 0.00 1.52; C2 -3.38 2.37 1.97; H3 -3.91 3.22 2.46; H4 -3.45 1.51 2.66; N5 -1.99 2.76 1.70; C6 -1.40 3.64 2.69; H7 -0.42 4.00 2.35; H8 -2.05 4.51 2.86; H9 -1.27 3.12 3.66; C10 0.66 -2.75 2.86; H11 0.39 -2.42 3.88; H12 1.40 -3.57 2.94; H13 -0.24 -3.14 2.37; N14 1.25 -1.63 2.08; C15 2.53 -1.26 2.72; H16 2.35 -0.88 3.75; H17 3.04 -0.47 2.15; H18 3.19 -2.14 2.79; Cl19 -1.91 -0.80 2.48; Cl20 1.30 1.73 2.48; Ti(s) -0.06 0.10 -1.23; Al(s) -1.47 -2.04 -0.04; Al(s) 1.35 2.25 0.04; Al(s) 1.34 -2.08 0.14; Al(s) -1.36 2.27 0.03; Al(s) -4.26 2.08 0.19"}}, "run_times": ["a search for a fragment's poses with the learned potential PET-MAD (104 atoms): 678 s on 16 vCPUs (AMD EPYC).", "a search for a step's saddles with the learned potential PET-MAD (104 atoms): 1,104 s on 16 vCPUs (AMD EPYC).", "rev-vdW-DF2 search for a saddle and its ends in our DFT code, with the learned potential PET-MAD choosing the steps (104 atoms): 599 s on 16 vCPUs (AMD EPYC).", "rev-vdW-DF2 relaxation of a slab in our DFT code (84 atoms): 22 s on 16 vCPUs (AMD EPYC).", "rev-vdW-DF2 single point on a slab in our DFT code, with a search for lower electronic states, 3 runs (84 to 104 atoms): 16 to 244 s each on 16 vCPUs (AMD EPYC, Intel Xeon).", "r²SCAN+rVV10 single point on a slab in our DFT code, with a search for lower electronic states, 2 runs (84 to 104 atoms): 87 to 160 s each on 16 vCPUs (AMD EPYC).", "optB88-vdW single point on a slab in our DFT code, with a search for lower electronic states, 2 runs (84 to 104 atoms): 23 to 43 s each on 16 vCPUs (AMD EPYC).", "RPBE single point on a slab in our DFT code, with a search for lower electronic states, 2 runs (84 to 104 atoms): 21 to 120 s each on 16 vCPUs (AMD EPYC, Intel Xeon).", "searches for saddles and their ends with a learned potential, and not DFT (104 atoms): 29 s on one shared H100.", "rev-vdW-DF2 force constants of an adsorbate by finite differences in our DFT code, 4 runs (104 atoms): 365 to 1,244 s each on 16 vCPUs (AMD EPYC, Intel Xeon)."]}